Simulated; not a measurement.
{"formula": "BaLa2(Te3O8)(TeO3)2", "space_group": "C2/c", "property": "electronic permittivity and Born charges", "method": {"name": "HSE06 perturbation theory, with the ions held, on the structure from r²SCAN", "program": "dft", "known_error": "In our tests of HSE06 on 19 crystals without moments, the electronic permittivity was typically 2% from the measured one, and at worst 35% too low."}, "notes": ["The indices and the reflectance, at normal incidence, hold well below the gap and above the vibrations, and the polarisability is by Clausius and Mossotti's relation. A single permittivity is a mean over directions, and the single index and the reflectance follow from the mean electronic permittivity. The principal indices are listed lowest first, and the birefringence is their spread.", "Tensors have x along a and y in the plane of a and b, and a Born tensor is that of the atom at its site's listed position, with a row for each direction of the field. An element's sites are numbered in the structure's order.", "The structure's stability wasn't tested in HSE06.", "The values leave out spin–orbit coupling.", "The remaining notes are on the crystal's structure and ground state.", "The gap in r²SCAN is typically 20 to 30% too narrow, by our tests."], "values": {"electronic_permittivity": 3.84, "refractive_index": 1.96, "principal_refractive_indices": [1.906, 1.948, 2.019], "birefringence": 0.113, "reflectance_below_the_gap": 0.105, "electronic_polarisability_Å3_per_formula_unit": 42.6, "electronic_permittivity_tensor": [[3.64, 0, -0.05], [0, 3.79, 0], [-0.05, 0, 4.07]], "born_charges_e": [{"site": "Ba", "mean": 2.79, "tensor": [[2.95, 0.18, 0.08], [0, 2.85, 0.01], [0.29, 0.04, 2.57]]}, {"site": "La", "mean": 4.54, "tensor": [[4.66, 0.35, -0.29], [-0.26, 4.27, -0.08], [-0.16, 0.02, 4.69]]}, {"site": "Te1", "mean": 4.03, "tensor": [[3.47, 0, -0.25], [0, 2.3, 0], [0.57, 0, 6.32]]}, {"site": "Te2", "mean": 3.39, "tensor": [[2.81, -0.78, 0.33], [-0.94, 3.41, -0.43], [-0.11, -0.19, 3.96]]}, {"site": "Te3", "mean": 3.26, "tensor": [[2.82, 0.16, -0.36], [0.2, 3.49, 0.19], [-0.45, 0.25, 3.48]]}, {"site": "O1", "mean": -2.05, "tensor": [[-2.54, 0.89, 0.4], [0.52, -1.88, 0.1], [0.49, -0.13, -1.71]]}, {"site": "O2", "mean": -2.11, "tensor": [[-1.66, -0.42, -0.3], [0.09, -2.87, 0.54], [-0.31, 0.7, -1.79]]}, {"site": "O3", "mean": -2.19, "tensor": [[-1.5, -0.06, -0.09], [-0.03, -1.07, -0.04], [0.23, 0.49, -4.0]]}, {"site": "O4", "mean": -2.11, "tensor": [[-2.25, 0.39, -0.35], [0.79, -2.02, 0.7], [-0.54, 0.54, -2.06]]}, {"site": "O5", "mean": -1.93, "tensor": [[-1.2, 0, 0.83], [0.02, -1.11, 0.13], [0.13, 0.07, -3.5]]}, {"site": "O6", "mean": -2.11, "tensor": [[-2.18, -0.36, 0], [-0.85, -2.47, 0.34], [0.14, 0.52, -1.68]]}, {"site": "O7", "mean": -2.11, "tensor": [[-2.17, 0.22, -0.08], [0.63, -2.31, -0.22], [0.16, -0.46, -1.84]]}]}, "structure": {"cell": {"a": 19.132, "b": 6.056, "c": 13.326, "beta": 107.97}, "sites": [["Ba", "4c", 0.25, 0.25, 0], ["La", "8f", 0.1746, 0.2251, 0.6692], ["Te", "4e", 0, 0.7063, 0.25], ["Te", "8f", 0.0541, 0.2521, 0.03], ["Te", "8f", 0.1423, 0.2455, 0.3397], ["O", "8f", 0.0599, 0.0987, 0.7071], ["O", "8f", 0.0647, 0.4639, 0.587], ["O", "8f", 0.0819, 0.2891, 0.9052], ["O", "8f", 0.1489, 0.1621, 0.1087], ["O", "8f", 0.1683, 0.2405, 0.4857], ["O", "8f", 0.2015, 0.4836, 0.3202], ["O", "8f", 0.2118, 0.0307, 0.3291]], "relaxed_in": "r²SCAN", "starting_structure": "a calculated one from the Materials Project"}, "ground_state": {"method": "r²SCAN", "program": "dft", "energy_above_hull_meV_per_atom": 0, "magnetic_order": "none"}, "run_times": {"this_property": ["HSE06 single point (44 atoms, 9 k-points): 75 s on 16 vCPUs (Intel Xeon).", "HSE06 DFPT permittivity and Born charges with their ground state (44 atoms, 9 k-points, further k-points of its own for the field's response): 6.8 min on 32 vCPUs (Intel Xeon).", "Together these used 4.0 vCPU-hours."]}}